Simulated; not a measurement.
{"formula": "C7H9CuNO7P2", "space_group": "P-1", "property": "band gap and magnetic moments under pressure", "method": {"name": "r²SCAN+rVV10, from cells of slightly less and more volume with the shape and atoms relaxed, at 0 K", "program": "dft", "known_error": "In our tests of r²SCAN on nine mostly stiff crystals without moments, the gap's dE/d ln V was on average 1.0 eV from the measured one and its dE/dP 7 meV per GPa, though a soft crystal's error per GPa can be many times that, and those tests say nothing of a magnet's slopes."}, "notes": ["Its molecules, chains or layers are only weakly bound to one another, so the modulus, and any slope per GPa, is rough.", "The remaining notes are on the crystal's structure and ground state.", "r²SCAN binds monovalent Cu in oxides too weakly against divalent Cu and the metal, by about 0.1 eV for each Cu atom in our test against measurement. So it makes Cu₂O unstable against CuO and Cu, though the real one is stable.", "Without a U, the gap in r²SCAN+rVV10 of a compound with moments on an open d shell can be several times too narrow.", "r²SCAN+rVV10 can choose the wrong magnetic order, or give one to a crystal that really has none."], "caution": "Some of these results are doubtful; see the notes after them.", "structure": {"cell": {"a": 5.36, "b": 9.699, "c": 10.448, "alpha": 108.72, "beta": 100.15, "gamma": 101.27}, "sites": [["N", "2i", 0.0576, 0.1523, 0.2098], ["H", "2i", -0.0061, 0.9451, 0.7706], ["H", "2i", 0.0842, 0.5164, 0.7159], ["H", "2i", 0.0778, 0.602, 0.1394], ["H", "2i", 0.1332, 0.2406, 0.7713], ["H", "2i", 0.1991, 0.7641, 0.681], ["H", "2i", 0.2852, 0.5355, 0.0343], ["H", "2i", 0.3137, 0.0719, 0.0966], ["H", "2i", 0.2825, 0.4194, 0.4794], ["H", "2i", 0.4513, 0.3095, 0.0535], ["Cu", "2i", 0.2392, 0.9357, 0.4908], ["C", "2i", 0.0116, 0.3966, 0.2435], ["C", "2i", 0.0566, 0.7381, 0.7372], ["C", "2i", 0.1969, 0.4184, 0.1678], ["C", "2i", 0.2367, 0.1683, 0.1367], ["C", "2i", 0.2529, 0.5612, 0.1388], ["C", "2i", 0.3105, 0.3018, 0.1151], ["C", "2i", 0.4929, 0.6929, 0.2347], ["P", "2i", 0.4168, 0.8682, 0.2196], ["P", "2i", 0.4315, 0.2749, 0.5795], ["O", "2i", 0.1872, 0.1407, 0.5073], ["O", "2i", 0.1865, 0.8861, 0.291], ["O", "2i", 0.2823, 0.3322, 0.8143], ["O", "2i", 0.3321, 1.0038, 0.6919], ["O", "2i", 0.3316, 0.7436, 0.4783], ["O", "2i", 0.3451, 0.849, 0.0696], ["O", "2i", 0.3578, 0.4239, 0.5727]], "relaxed_in": "r²SCAN+rVV10", "starting_structure": "a measured one from the Crystallography Open Database"}, "values": {"gap_slope_with_pressure_meV_per_GPa": -3.1, "gap_slope_with_log_volume_eV": 0.08, "least_direct_gap_slope_with_log_volume_eV": 0.08, "log_moment_slope_with_log_volume": null, "hydrostatic_bulk_modulus_GPa": 27.3}, "ground_state": {"method": "r²SCAN+rVV10", "program": "dft", "energy_above_hull_meV_per_atom": 208, "band_gap_eV": 1.76, "magnetic_order": "antiferromagnetic"}, "notes_on_the_results": {"notes": ["With 2% less and more volume (steps of 0.02 in ln V), and the shape and atoms relaxed, in the same magnetic order, the pressure changes by +0.61 and −0.48 GPa, which is a bulk modulus of 27.3 GPa. Each 1% of volume changes a by 0.27%, b by 0.23% and c by 0.68%, and the angles too.", "The r²SCAN+rVV10 gap changes by −2 meV when squeezed and by +2 meV when stretched, so dE/d ln V is 0.08 eV and dE/dP is −3.1 meV per GPa.", "The gap stays direct, so the least direct gap has nearly the same slope.", "The moments are too weak for a slope, at 0.040 μB per atom. From the squeezed cell to the stretched one, the integral of the spin density's size is 0.040, 0.040 and 0.040 μB per atom.", "A slope of under 1 eV in the volume is within the method's error, so even its sign is unsure.", "The remaining notes are on the crystal's structure and ground state.", "The crystal's relaxation moved far from the starting structure.", "Its cell's c ends 6% longer than in the measured structure from which it began, which is beyond the usual error."]}, "run_times": {"this_property": ["r²SCAN+rVV10 relaxation in a fixed cell, 11 runs (54 atoms, 96 k-points, spin-polarised): from 3.6 min (5 steps) to 7.6 min (11 steps) on 16 vCPUs (AMD EPYC), summing to 61 min.", "r²SCAN+rVV10 single point with band energies, 3 runs (54 atoms, 96 k-points, bands at 50 k-points, spin-polarised): 93 s to 2.1 min each on 16 vCPUs (AMD EPYC), summing to 5.8 min.", "Together these used 18 vCPU-hours."]}}